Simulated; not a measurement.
{"formula": "MoPt2Au", "space_group": "P4/mmm", "property": "orbital make-up of the electronic states", "method": {"name": "r²SCAN, with Löwdin's projections of the states", "program": "our DFT code", "known_error": "In our tests on 61 crystals, our DFT code and VASP agreed within 0.05 eV on a centre and 1 point on a share nine times in ten, but another choice of orbitals often changes a share by 10 to 60% of itself, and typically moves a centre by 0.1 eV, or by 0.3 for an early metal's d and 0.7 for a metal's p."}, "notes": ["Our DFT code projects the states on free atoms' orbitals, made orthogonal by Löwdin's method, and our own script averages over energy, so counts and shares are approximate.", "A shell's centre is the mean energy of the middle 80% of its filled states, over all its element's atoms, and its marks are the means around their 10% and 90% points. Its count includes its share of the bonds, so a formally empty shell has one too.", "Energies are from the Fermi level, and states are counted down to −12 eV, or −17 for Mo 4d. A shell may have gaps between its marks, so its centre is a mean and needn't be a level. Weight in a distant band can pull a mark far out, and the centre too.", "Densities of states are of both spins, and are converged to about 5%, except beside narrow peaks and in dips. Those at the Fermi level are averaged over about 0.1 eV, so beside a steep edge they take in its tail.", "The rest of the states lies in shells that aren't named, such as most elements' outer s, or in no orbital, as between the atoms. Most metals' empty p shells aren't projected on, so their neighbours' counts and shares take in part of that weight.", "These states are calculated without spin–orbit coupling, which would split Au 5d and Pt 5d."], "structure": {"cell": {"a": 2.799, "c": 8.066}, "sites": [["Mo", "1a", 0, 0, 0], ["Pt", "2h", 0.5, 0.5, 0.2316], ["Au", "1b", 0, 0, 0.5]], "relaxed_in": "r²SCAN", "starting_structure": "a calculated one from the Alexandria database"}, "values": {"filled_shells": {"Mo 4d": {"electrons_per_atom": 5.1, "centre_eV": -3.16, "lower_mark_eV": -6.1, "upper_mark_eV": -0.5}, "Pt 5d": {"electrons_per_atom": 8.9, "centre_eV": -3.74, "lower_mark_eV": -6.1, "upper_mark_eV": -1.3}, "Au 5d": {"electrons_per_atom": 9.7, "centre_eV": -4.21, "lower_mark_eV": -6.4, "upper_mark_eV": -1.9}}, "states_at_the_fermi_level_per_eV_per_atom": 0.64, "mean_states_per_eV_per_atom_in_ranges_from_the_fermi_level": {"−1.5 to 0 eV": 0.74, "−0.3 to 0 eV": 0.72, "0 to 0.3 eV": 0.5, "0 to 1.5 eV": 0.57}, "shares_at_the_fermi_level_percent": {"Mo 4d": 40, "Pt 5d": 39, "Au 5d": 8, "the rest": 13}, "states_at_the_fermi_level_per_eV_per_atom_of_its_element": {"Mo 4d": 1.04, "Pt 5d": 0.5, "Au 5d": 0.2}}, "ground_state": {"method": "r²SCAN", "program": "our DFT code", "energy_above_hull_meV_per_atom": 51, "magnetic_order": "none"}, "notes_on_the_results": {"notes": ["Within 1.5 eV of the Fermi level the density of states, per eV and atom and averaged over about 0.1 eV, is highest (1.10) at the lower end of that range. Within 1.5 eV of the Fermi level it is lowest (0.40) at +0.30 eV."]}, "run_times": {"this_property": ["Our DFT code, r²SCAN single point with density of states (4 atoms, 845 k-points, 4,232-point k-mesh for the density of states): 24 s on 4 vCPUs (AMD EPYC)."]}}